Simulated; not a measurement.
{"defect": "a vacancy of P", "place": "3.5 Å into the In₀.₅Ga₀.₅P from interface 1, the (001) interface of GaAs under In₀.₅Ga₀.₅P", "stack": "In₀.₅Ga₀.₅P on GaAs(001)", "series": ["the P vacancy in a stack of In₀.₅Ga₀.₅P on GaAs(001), by its depth at interface 1, the (001) interface of GaAs under In₀.₅Ga₀.₅P"], "model": "It repeats 18 Å of GaAs and 16 Å of In₀.₅Ga₀.₅P, with no vacuum. The cell is a coherent (001) superlattice of 18 Å of GaAs and 16 Å of In₀.₅Ga₀.₅P, with GaAs's r²SCAN lattice constant in the plane (a = 5.668 Å). The In₀.₅Ga₀.₅P is compressed by 0.2%. An alloy is ordered, so that each site's four neighbours have their sublattice's mean composition, and its band edges differ somewhat from a random one's. Both interfaces have Ga–P bonds. It was built from the ideal lattices, and r²SCAN relaxed its atoms and its period.", "method": "Plane-wave PAW DFT in our DFT code, with waves that fade out about a cutoff of 510 eV and end at 561, the one k-point (¼, ¼, ¼) and 0.01 eV of Gaussian smearing. The meta-GGA r²SCAN and the screened hybrid HSE06 each relaxed all the atoms, at a fixed lattice. The learned potential PET-MAD, which knows no charge, relaxed 70 starts near this site and proposed 20 forms. Rough neutral single points, and then the relaxed states' orbitals, suggested which charges could be stable with the Fermi level between about -0.4 and 1.5 eV on HSE06's scale below. No charge past ±4 was tried, nor past ±2 in a cell that differs from the clean one only by an O atom or an added H. r²SCAN relaxed the likeliest forms, and some that were built by rule, with the charge +3, +2, +1, 0, −1, −2, −3 or −4. In each charge that it held, it also relaxed any new form among the lowest two that another learned potential found from those forms and 32 or more distortions. That search had two rounds, whose starts and forms are counted together, repeats included. The second had more and other distortions, and handed up to twice as many forms to r²SCAN. HSE06 relaxed the lowest of them and further starts, with the charge +1, 0, −1, −2 or −3. Each charge's lowest state was then solved again, in every functional, with a free spin and a search for lower electronic states. A charge counts only if it stays at the defect. Its periodic images are removed by this study's own solution of Komsa and Pasquarello's model, with a Gaussian charge and a fitted dipole between layers of calculated permittivity, lined up at the far atoms. As a check, HSE06 relaxed each state again in a cell of twice the area, without that search. A layer's band edges are calculated apart, in the same functional on a k-mesh, and lined up by the potential at its inner atoms. They are the bulk material's, and lack a thin layer's confinement, though a monolayer's are those of the lone sheet. A crystal's have r²SCAN's shift from spin–orbit coupling, which nothing else has, and a glass's lie in the tails of its bands. No energy has vibrations or temperature.", "known_errors": "Against 10 measured levels of dangling bonds at Si and SiC under SiO₂, HSE06 was 0.58 eV off on average (28% of the gap). That failed our check, as it did no better between like cases than predicting no change. On Si its +1/0 levels were on average 0.31 eV too low (28%), and its 0/−1 levels 0.13 eV too high (12%). On SiC those of a C adatom over a second-layer C, which may not be the measured centre, were 2.01 eV too high (62%). Against 46 measured levels of main-group defects in bulk crystals, placed in the middle of such stacks' channels, HSE06 gave a value for 43, and was 0.13 eV off on average (7% of the gap). That missed our marks, but beat predicting no change between like cases. Against 24 measured levels of transition metals placed likewise, HSE06 was 0.18 eV off on average (13% of the gap). That passed our check. Against 7 measured valence offsets of heterojunctions, HSE06 was 0.12 eV off on average (23% of their size). That missed our marks, but beat predicting no change between like cases. HSE06's isotropic hyperfine couplings were a median of 22% from 9 measured ones. That missed our marks, but beat predicting no change between like cases. A 4×4 k-mesh moved r²SCAN's formation energies of seven defects by up to 0.03 eV (about 1%) in a stack on Si that is 12 Å wide, and a Si vacancy's by 0.18 eV (about 5%) in one of 11 Å. The search for forms had one round unless the method says two, and it can miss a lower one, above all in a glass. After one round, a harder search put some charge over 0.1 eV lower in r²SCAN in 18 of 70 random defects, by 0.55 eV on average (19% of those formation energies) and up to 1.3. After two, a third round did so in 8 of 50 others, by 0.47 eV on average (23% of those formation energies) and up to 1.0. A state with fewer than two unpaired electrons had our DFT code's light search for lower electronic states, and its standard one lowered none of 180 such states. In 139 defects, VASP's r²SCAN levels on the same structures differed by 0.02 eV on average (0.8% of the first layer's HSE06 gap).", "notes": ["In HSE06 these atoms have left their sites in the clean stack, by up to 1.5 Å: in charge −2 and −3, In131. The energies and levels of such a charge include that rearrangement.", "A cell of twice the area moves HSE06's energy of charge −3 by +0.16 eV, so the values aren't converged to better than that.", "At a level outside the gap of GaAs, one of the two charges would in time give its carrier to those bands. It stays at the defect here, since this thin cell's gap is wider or its own atoms hold it."], "conventions": "Edges, levels and orbitals count from each functional's own valence edge of GaAs, where that layer comes nearest to the defect. A formation energy has the Fermi level there, and exchanges atoms with black P. A solid element has its r²SCAN structure, a dense k-mesh, and no spin unless it's Cr, Mn, Fe, Co or Ni. Atoms keep their numbers in the clean stack. The near atoms' places count from the defect's centre, with z across the layers. Each is at its periodic image nearest that, so a bond may cross the cell's edge. An IAO charge is an atom's charge in our DFT code's intrinsic atomic orbitals. A distortion includes any shift of whole layers against each other, which so small a cell can exaggerate.", "the_site_in_the_clean_stack_in_HSE06": {"atoms": [{"atom": "P125", "bonds_angstrom": ["Ga 2.383", "Ga 2.384", "In 2.525", "In 2.530"], "bond_angles_degrees": [104.8, 108.5, 109.3, 109.4, 110.0, 114.4], "iao_charge": -0.23}], "distances_between_its_neighbours_angstrom": [3.99, 4.0, 4.01, 4.01, 4.01, 4.02]}, "band_edges_eV": {"HSE06": {"GaAs": {"valence": 0.0, "conduction": 1.25}, "In₀.₅Ga₀.₅P": {"valence": -0.36, "conduction": 1.4}}, "HISS": {"GaAs": {"valence": 0.0, "conduction": 1.62}, "In₀.₅Ga₀.₅P": {"valence": -0.39, "conduction": 1.76}}, "TASK": {"GaAs": {"valence": 0.0, "conduction": 1.56}, "In₀.₅Ga₀.₅P": {"valence": -0.33, "conduction": 1.79}}, "r²SCAN": {"GaAs": {"valence": 0.0, "conduction": 0.85}, "In₀.₅Ga₀.₅P": {"valence": -0.31, "conduction": 1.05}}, "G₀W₀ from HSE06, in the bulk crystal, on HSE06's scale, with no like correction to the defect's levels": {"known_error": "G₀W₀'s edges aren't shown to be better than the hybrids'. It has no vertex terms or vibrations, its gap of Si is 1.41 eV, or 26% over the 1.12 measured at room temperature, and a start from r²SCAN made seven crystals' gaps 6 to 15% narrower.", "GaAs": {"valence": -0.58, "conduction": 0.91}, "In₀.₅Ga₀.₅P": {"valence": -0.95, "conduction": 1.04}}}, "lowest held charges as the Fermi level rises through the gap of GaAs": {"HSE06": ["+1", "0", "−1"], "HISS": ["+1", "0", "−1", "−3"], "TASK": ["+1", "0", "−1", "−3"], "r²SCAN": ["+1", "0", "−1"]}, "charge_transition_levels": [{"charges": "+1/0", "eV": {"HSE06": 0.83, "HISS": 1.05, "TASK": 0.7, "r²SCAN": 0.55}, "against GaAs": {"in the gap": ["HSE06", "HISS", "TASK", "r²SCAN"]}, "in_HSE06": {"both_charges_can_be_the_lowest": true, "from the edges of GaAs, eV": {"over_valence": 0.83, "under_conduction": 0.42}, "from the edges of In₀.₅Ga₀.₅P, eV": {"over_valence": 1.18, "under_conduction": 0.58}, "at the fixed atoms of charge +1": {"vertical_level_eV": 1.27, "relaxation_energy_eV": 0.45}, "at the fixed atoms of charge 0": {"vertical_level_eV": 0.46, "relaxation_energy_eV": 0.37}, "eV in a cell of twice the area": 0.9}}, {"charges": "0/−1", "eV": {"HSE06": 0.85, "HISS": 1.21, "TASK": 0.81, "r²SCAN": 0.62}, "against GaAs": {"in the gap": ["HSE06", "HISS", "TASK", "r²SCAN"]}, "in_HSE06": {"both_charges_can_be_the_lowest": true, "note": "The two charges differ in their bonds, so the distortion and any relaxation energy include that rebonding, which may have a barrier.", "from the edges of GaAs, eV": {"over_valence": 0.85, "under_conduction": 0.4}, "from the edges of In₀.₅Ga₀.₅P, eV": {"over_valence": 1.2, "under_conduction": 0.56}, "at the fixed atoms of charge 0": {"vertical_level_eV": 1.4, "relaxation_energy_eV": 0.55}, "at the fixed atoms of charge −1": {"vertical_level_eV": 0.21, "relaxation_energy_eV": 0.63}, "eV in a cell of twice the area": 0.74}}, {"charges": "−1/−2", "eV": {"HSE06": 1.37, "HISS": 1.55, "TASK": 1.34, "r²SCAN": 1.05}, "against GaAs": {"over the conduction edge": ["HSE06", "r²SCAN"], "in the gap": ["HISS", "TASK"]}, "in_HSE06": {"both_charges_can_be_the_lowest": false, "note": "The two charges differ in their bonds, so the distortion and any relaxation energy include that rebonding, which may have a barrier.", "from the edges of GaAs, eV": {"over_valence": 1.37, "under_conduction": -0.12}, "from the edges of In₀.₅Ga₀.₅P, eV": {"over_valence": 1.73, "under_conduction": 0.03}, "at the fixed atoms of charge −1": {"vertical_level_eV": 1.68, "relaxation_energy_eV": 0.3}, "at the fixed atoms of charge −2": {"vertical_level_eV": 0.88, "relaxation_energy_eV": 0.49}, "eV in a cell of twice the area": 1.45}}, {"charges": "−1/−3", "eV": {"HSE06": 1.35, "HISS": 1.53, "TASK": 1.34, "r²SCAN": 1.06}, "against GaAs": {"over the conduction edge": ["HSE06", "r²SCAN"], "in the gap": ["HISS", "TASK"]}, "in_HSE06": {"both_charges_can_be_the_lowest": true, "mass_weighted_distortion_angstrom_root_u": 15.3, "note": "The two charges differ in their bonds, so the distortion and any relaxation energy include that rebonding, which may have a barrier.", "from the edges of GaAs, eV": {"over_valence": 1.35, "under_conduction": -0.1}, "from the edges of In₀.₅Ga₀.₅P, eV": {"over_valence": 1.7, "under_conduction": 0.06}, "eV in a cell of twice the area": 1.43}}, {"charges": "−2/−3", "eV": {"HSE06": 1.32, "HISS": 1.51, "TASK": 1.33, "r²SCAN": 1.06}, "against GaAs": {"over the conduction edge": ["HSE06", "r²SCAN"], "in the gap": ["HISS", "TASK"]}, "in_HSE06": {"both_charges_can_be_the_lowest": false, "from the edges of GaAs, eV": {"over_valence": 1.32, "under_conduction": -0.08}, "from the edges of In₀.₅Ga₀.₅P, eV": {"over_valence": 1.68, "under_conduction": 0.08}, "at the fixed atoms of charge −2": {"vertical_level_eV": 1.53, "relaxation_energy_eV": 0.21}, "at the fixed atoms of charge −3": {"vertical_level_eV": 1.08, "relaxation_energy_eV": 0.24}, "eV in a cell of twice the area": 1.41}}], "U = E(q+1) + E(q−1) − 2E(q), in eV, by q": {"0": {"HSE06": 0.02, "HISS": 0.16, "TASK": 0.11, "r²SCAN": 0.07}, "−1": {"HSE06": 0.52, "HISS": 0.34, "TASK": 0.53, "r²SCAN": 0.43}, "−2": {"HSE06": -0.05, "HISS": -0.04, "TASK": 0.0, "r²SCAN": 0.01}}, "charge_states": [{"charge": "+1", "formation_energy_eV": {"HSE06": 2.16, "HISS": 2.35, "r²SCAN": 2.37}, "in_HSE06": {"net_spin_moment_mu_B": 0, "atoms": [{"atom": "Ga133", "bonds_angstrom": {"P141": 2.306, "P137": 2.317, "P121": 2.319}, "bond_angles_degrees": [116.8, 117.5, 118.4], "iao_charge": 0.24, "iao_charge_in_the_clean_stack": 0.15}, {"atom": "Ga117", "bonds_angstrom": {"P110": 2.308, "P122": 2.315, "P105": 2.319}, "bond_angles_degrees": [115.6, 118.6, 118.9], "iao_charge": 0.27, "iao_charge_in_the_clean_stack": 0.15}, {"atom": "In115", "bonds_angstrom": {"P123": 2.575, "P107": 2.582, "P109": 2.633, "In131": 3.064}, "bond_angles_degrees": [98.1, 98.9, 99.1, 101.1, 101.4, 150.3], "iao_charge": 0.16, "iao_charge_in_the_clean_stack": 0.3}, {"atom": "In131", "bonds_angstrom": {"P139": 2.574, "P124": 2.589, "P142": 2.619, "In115": 3.064}, "bond_angles_degrees": [99.7, 99.9, 100.1, 100.1, 100.5, 148.3], "iao_charge": 0.15, "iao_charge_in_the_clean_stack": 0.3}], "distances_across_the_defect_angstrom": {"In115–In131": 3.06, "Ga133–In131": 4.08, "Ga133–In115": 4.09, "Ga117–In131": 4.11, "Ga117–In115": 4.12, "Ga133–Ga117": 4.85}, "new_bonds_angstrom": {"In115–In131": 3.06}, "largest_move_of_a_host_atom_angstrom": {"within 5 Å": 0.49, "beyond": 0.17}, "localised_orbitals": [{"eV": 1.26, "spin": "both", "filling": 0.0, "share_on_the_near_atoms": 0.62, "largest_shares": {"Ga117": 0.3, "In115": 0.06, "P122": 0.05}}, {"eV": 1.46, "spin": "both", "filling": 0.0, "share_on_the_near_atoms": 0.62, "largest_shares": {"Ga133": 0.25, "In115": 0.08, "In131": 0.04, "P137": 0.04}}, {"eV": 1.61, "spin": "both", "filling": 0.0, "share_on_the_near_atoms": 0.62, "largest_shares": {"In131": 0.15, "In115": 0.12, "Ga133": 0.09, "P109": 0.06}}], "included_correction_for_periodic_images_eV": 0.06, "near_atoms_angstrom": {"In115": [1.43, 1.07, -1.08], "In131": [1.44, -1.09, 1.09], "Ga133": [-1.48, 1.7, 1.72], "Ga117": [-1.51, -1.75, -1.69], "P142": [0.06, -2.66, 2.68], "P109": [0.12, 2.72, -2.66], "P121": [-2.58, 2.8, 0.0], "P137": [-2.6, 0.0, 2.83], "P122": [-2.6, -2.88, 0.01], "P105": [-2.67, -0.1, -2.85], "P110": [0.12, -2.85, -2.89], "P107": [2.98, -0.11, -2.77], "P123": [3.05, 2.75, 0.01], "P141": [0.07, 2.91, 2.91], "P139": [3.04, 0.0, 2.79], "P124": [3.04, -2.81, 0.02], "Ga101": [-1.24, 1.38, -4.11]}}, "change of HSE06's formation energy in a cell of twice the area, eV": 0.03}, {"charge": "0", "formation_energy_eV": {"HSE06": 2.99, "HISS": 3.4, "r²SCAN": 2.92}, "in_HSE06": {"net_spin_moment_mu_B": 1, "atoms": [{"atom": "Ga133", "bonds_angstrom": {"P141": 2.312, "P121": 2.317, "P137": 2.321}, "bond_angles_degrees": [116.9, 117.4, 118.3], "iao_charge": 0.25, "iao_charge_in_the_clean_stack": 0.15}, {"atom": "Ga117", "bonds_angstrom": {"P110": 2.386, "P122": 2.393, "P105": 2.406}, "bond_angles_degrees": [105.6, 108.3, 109.2], "iao_charge": -0.01, "iao_charge_in_the_clean_stack": 0.15}, {"atom": "In115", "bonds_angstrom": {"P123": 2.585, "P107": 2.588, "P109": 2.637, "In131": 3.003}, "bond_angles_degrees": [98.0, 98.8, 100.5, 100.8, 101.2, 149.7], "iao_charge": 0.16, "iao_charge_in_the_clean_stack": 0.3}, {"atom": "In131", "bonds_angstrom": {"P124": 2.597, "P139": 2.605, "P142": 2.634, "In115": 3.003}, "bond_angles_degrees": [98.3, 98.8, 99.2, 100.1, 101.1, 149.8], "iao_charge": 0.17, "iao_charge_in_the_clean_stack": 0.3}], "distances_across_the_defect_angstrom": {"In115–In131": 3.0, "Ga117–In131": 3.59, "Ga117–In115": 3.66, "Ga133–In131": 4.05, "Ga133–In115": 4.06, "Ga133–Ga117": 4.43}, "new_bonds_angstrom": {"In115–In131": 3.0}, "largest_move_of_a_host_atom_angstrom": {"within 5 Å": 0.54, "beyond": 0.19}, "hirshfeld_spins": {"Ga117": 0.36, "In115": 0.07, "P110": 0.06, "P122": 0.06}, "hyperfine_couplings_MHz": [{"atom": "Ga117", "isotope": "Ga-69", "isotropic": 2027.2, "principal_values": [1951.7, 1952.6, 2177.2]}, {"atom": "In115", "isotope": "In-115", "isotropic": 626.2, "principal_values": [603.4, 616.2, 659.1]}, {"atom": "P122", "isotope": "P-31", "isotropic": 164.7, "principal_values": [150.2, 154.4, 189.5]}, {"atom": "P110", "isotope": "P-31", "isotropic": 127.0, "principal_values": [107.7, 110.9, 162.4]}], "localised_orbitals": [{"eV": 0.49, "spin": "up", "filling": 1.0, "share_on_the_near_atoms": 0.7, "largest_shares": {"Ga117": 0.3, "In115": 0.07, "P122": 0.06, "P110": 0.06}}, {"eV": 1.41, "spin": "down", "filling": 0.0, "share_on_the_near_atoms": 0.64, "largest_shares": {"Ga117": 0.28, "In115": 0.07, "P122": 0.05, "P110": 0.05}}, {"eV": 1.59, "spin": "up", "filling": 0.0, "share_on_the_near_atoms": 0.61, "largest_shares": {"Ga133": 0.25, "In115": 0.08, "P137": 0.05, "In131": 0.04}}, {"eV": 1.62, "spin": "down", "filling": 0.0, "share_on_the_near_atoms": 0.61, "largest_shares": {"Ga133": 0.27, "In115": 0.07, "P137": 0.05, "P141": 0.04}}], "included_correction_for_periodic_images_eV": 0.0, "near_atoms_angstrom": {"In131": [1.4, -1.07, 1.04], "In115": [1.42, 1.07, -1.07], "Ga117": [-1.2, -1.47, -1.39], "Ga133": [-1.48, 1.69, 1.7], "P142": [0.06, -2.66, 2.66], "P109": [0.11, 2.71, -2.65], "P121": [-2.59, 2.8, 0.0], "P137": [-2.6, 0.0, 2.82], "P105": [-2.63, -0.15, -2.81], "P122": [-2.58, -2.86, -0.02], "P110": [0.08, -2.84, -2.87], "P107": [2.96, -0.12, -2.77], "P139": [3.03, -0.01, 2.78], "P141": [0.07, 2.92, 2.9], "P123": [3.06, 2.76, -0.01], "P124": [3.03, -2.81, 0.01], "Ga101": [-1.28, 1.35, -4.07]}}, "change of HSE06's formation energy in a cell of twice the area, eV": 0.11, "higher_forms_without_the_electronic_search": {"r²SCAN": [{"eV_higher": 0.19, "net_spin_moment_mu_B": 1, "new_bonds_angstrom": {"In115–In131": 3.0}}]}}, {"charge": "−1", "formation_energy_eV": {"HSE06": 3.84, "HISS": 4.6, "r²SCAN": 3.55}, "in_HSE06": {"net_spin_moment_mu_B": 0, "atoms": [{"atom": "Ga133", "bonds_angstrom": {"P141": 2.367, "P121": 2.389, "P137": 2.517, "In115": 3.012}, "bond_angles_degrees": [97.8, 101.7, 102.6, 103.1, 110.8, 139.5], "iao_charge": 0.05, "iao_charge_in_the_clean_stack": 0.15}, {"atom": "Ga117", "bonds_angstrom": {"P110": 2.384, "P122": 2.389, "P105": 2.538, "In131": 2.904}, "bond_angles_degrees": [98.7, 99.7, 101.6, 102.7, 111.3, 141.8], "iao_charge": 0.0, "iao_charge_in_the_clean_stack": 0.15}, {"atom": "In115", "bonds_angstrom": {"P123": 2.56, "P109": 2.592, "P107": 2.768, "Ga133": 3.012}, "bond_angles_degrees": [93.2, 95.8, 99.8, 103.7, 104.6, 153.2], "iao_charge": 0.18, "iao_charge_in_the_clean_stack": 0.3}, {"atom": "In131", "bonds_angstrom": {"P142": 2.577, "P124": 2.596, "P139": 2.809, "Ga117": 2.904}, "bond_angles_degrees": [88.7, 93.7, 100.4, 104.5, 105.1, 157.0], "iao_charge": 0.2, "iao_charge_in_the_clean_stack": 0.3}], "distances_across_the_defect_angstrom": {"Ga117–In131": 2.9, "Ga133–In115": 3.01, "In115–In131": 3.29, "Ga133–In131": 3.62, "Ga117–In115": 3.69, "Ga133–Ga117": 4.0}, "new_bonds_angstrom": {"In115–Ga133": 3.01, "Ga117–In131": 2.9}, "largest_move_of_a_host_atom_angstrom": {"within 5 Å": 0.72, "beyond": 0.19}, "localised_orbitals": [{"eV": 0.26, "spin": "both", "filling": 1.0, "share_on_the_near_atoms": 0.69, "largest_shares": {"Ga117": 0.13, "Ga133": 0.09, "In115": 0.08, "In131": 0.07}}, {"eV": 1.7, "spin": "both", "filling": 0.0, "share_on_the_near_atoms": 0.56, "largest_shares": {"Ga133": 0.14, "In115": 0.12, "P107": 0.05, "In131": 0.05}}], "included_correction_for_periodic_images_eV": 0.02, "near_atoms_angstrom": {"In131": [1.07, -1.39, 0.87], "In115": [1.16, 1.38, -0.89], "Ga117": [-0.99, -1.61, -1.17], "Ga133": [-0.95, 1.58, 1.25], "P137": [-2.4, 0.08, 2.65], "P105": [-2.48, -0.19, -2.64], "P121": [-2.56, 2.83, -0.01], "P107": [2.82, -0.03, -2.6], "P139": [2.87, -0.11, 2.61], "P122": [-2.59, -2.93, 0.02], "P142": [0.01, -2.8, 2.75], "P109": [0.07, 2.84, -2.73], "P110": [0.09, -2.88, -2.87], "P141": [0.07, 2.94, 2.89], "P124": [3.04, -2.85, 0.0], "P123": [3.08, 2.81, 0.02], "Ga101": [-1.28, 1.35, -4.03]}}, "change of HSE06's formation energy in a cell of twice the area, eV": 0.0, "higher_forms_without_the_electronic_search": {"HSE06": [{"eV_higher": 0.1, "net_spin_moment_mu_B": 0, "new_bonds_angstrom": {"In115–Ga117": 2.91, "In115–In131": 3.25}}], "r²SCAN": [{"eV_higher": 0.07, "net_spin_moment_mu_B": 0, "new_bonds_angstrom": {"In115–Ga117": 2.89, "In115–In131": 3.18}}, {"eV_higher": 0.26, "net_spin_moment_mu_B": 0, "new_bonds_angstrom": {"In115–In131": 2.98}}]}}, {"charge": "−2", "formation_energy_eV": {"HSE06": 5.21, "HISS": 6.15, "r²SCAN": 4.6}, "in_HSE06": {"net_spin_moment_mu_B": 1, "atoms": [{"atom": "Ga133", "bonds_angstrom": {"P141": 2.377, "P137": 2.427, "P121": 2.464, "In131": 2.889}, "bond_angles_degrees": [97.2, 103.8, 104.2, 109.4, 112.4, 128.4], "iao_charge": 0.0, "iao_charge_in_the_clean_stack": 0.15}, {"atom": "Ga117", "bonds_angstrom": {"P110": 2.407, "P122": 2.408, "P105": 2.496, "In131": 2.762}, "bond_angles_degrees": [100.2, 101.3, 102.5, 110.1, 110.3, 131.5], "iao_charge": -0.05, "iao_charge_in_the_clean_stack": 0.15}, {"atom": "In115", "bonds_angstrom": {"P123": 2.535, "P107": 2.588, "P109": 2.593, "In131": 2.968}, "bond_angles_degrees": [101.5, 104.5, 104.9, 105.8, 107.0, 130.9], "iao_charge": 0.19, "iao_charge_in_the_clean_stack": 0.3}, {"atom": "In131", "bonds_angstrom": {"P142": 2.706, "Ga117": 2.762, "Ga133": 2.889, "In115": 2.968}, "bond_angles_degrees": [79.2, 83.2, 90.0, 99.4, 99.6, 177.1], "iao_charge": 0.09, "iao_charge_in_the_clean_stack": 0.3}, {"atom": "P124", "bonds_angstrom": {"Ga119": 2.358, "Ga136": 2.401, "In116": 2.511}, "bond_angles_degrees": [103.7, 106.3, 107.0], "iao_charge": -0.25, "iao_charge_in_the_clean_stack": -0.23}, {"atom": "P139", "bonds_angstrom": {"Ga135": 2.368, "Ga151": 2.386, "In147": 2.505}, "bond_angles_degrees": [103.4, 104.4, 106.0], "iao_charge": -0.26, "iao_charge_in_the_clean_stack": -0.23}], "distances_across_the_defect_angstrom": {"Ga117–In131": 2.76, "Ga133–In131": 2.89, "In115–In131": 2.97, "Ga133–In115": 3.74, "Ga117–In115": 3.81, "Ga133–Ga117": 4.0}, "new_bonds_angstrom": {"In115–In131": 2.97, "Ga117–In131": 2.76, "In131–Ga133": 2.89}, "broken_bonds_angstrom": {"P124–In131": 2.97, "In131–P139": 2.96}, "largest_move_of_a_host_atom_angstrom": {"within 5 Å": 1.22, "beyond": 0.24}, "hirshfeld_spins": {"In115": 0.21, "Ga133": 0.14, "In131": 0.12, "P107": 0.07}, "hyperfine_couplings_MHz": [{"atom": "In115", "isotope": "In-115", "isotropic": 2481.0, "principal_values": [2407.3, 2417.3, 2618.3]}, {"atom": "Ga133", "isotope": "Ga-69", "isotropic": 845.1, "principal_values": [810.5, 815.7, 909.1]}, {"atom": "In131", "isotope": "In-115", "isotropic": -275.0, "principal_values": [-325.1, -313.8, -186.2]}, {"atom": "P137", "isotope": "P-31", "isotropic": 162.3, "principal_values": [143.4, 146.4, 197.0]}], "localised_orbitals": [{"eV": 0.63, "spin": "up", "filling": 1.0, "share_on_the_near_atoms": 0.7, "largest_shares": {"Ga117": 0.17, "In131": 0.1, "Ga133": 0.09, "P139": 0.06}}, {"eV": 0.74, "spin": "down", "filling": 1.0, "share_on_the_near_atoms": 0.7, "largest_shares": {"Ga117": 0.18, "In131": 0.1, "Ga133": 0.09, "P139": 0.06}}, {"eV": 0.92, "spin": "up", "filling": 1.0, "share_on_the_near_atoms": 0.72, "largest_shares": {"In115": 0.19, "Ga133": 0.11, "In131": 0.1, "P107": 0.06}}, {"eV": 1.58, "spin": "down", "filling": 0.0, "share_on_the_near_atoms": 0.66, "largest_shares": {"In115": 0.17, "Ga133": 0.12, "In131": 0.1, "P107": 0.05}}], "included_correction_for_periodic_images_eV": 0.1, "near_atoms_angstrom": {"In131": [0.71, -0.83, 0.78], "Ga117": [-1.05, -1.56, -1.23], "Ga133": [-1.04, 1.34, 1.53], "In115": [1.53, 1.24, -1.18], "P121": [-2.48, 2.72, 0.08], "P105": [-2.53, -0.2, -2.7], "P142": [0.01, -2.65, 2.66], "P137": [-2.61, 0.03, 2.84], "P109": [0.12, 2.79, -2.71], "P122": [-2.62, -2.91, -0.01], "P139": [2.88, -0.1, 2.65], "P124": [2.91, -2.69, 0.08], "P110": [0.09, -2.89, -2.88], "P107": [3.01, -0.13, -2.8], "P141": [0.03, 2.92, 2.93], "P123": [3.11, 2.82, 0.03], "Ga101": [-1.26, 1.33, -4.03], "In147": [1.59, 1.4, 4.19], "In116": [1.61, -4.26, -1.38], "Ga135": [4.32, 1.37, 1.48], "Ga119": [4.35, -1.48, -1.35], "Ga151": [4.28, -1.34, 4.13], "Ga136": [4.3, -4.16, 1.39]}}, "change of HSE06's formation energy in a cell of twice the area, eV": 0.08, "higher_forms_without_the_electronic_search": {"HSE06": [{"eV_higher": 0.07, "net_spin_moment_mu_B": 1, "new_bonds_angstrom": {"In115–Ga117": 2.78, "In115–In131": 2.97, "In115–Ga133": 2.89}, "broken_bonds_angstrom": {"In115–P123": 3.0}}], "r²SCAN": [{"eV_higher": 0.07, "net_spin_moment_mu_B": 1, "new_bonds_angstrom": {"In115–Ga117": 2.78, "In115–In131": 2.95, "In115–Ga133": 2.89}, "broken_bonds_angstrom": {"In115–P123": 2.99}}]}}, {"charge": "−3", "formation_energy_eV": {"HSE06": 6.53, "HISS": 7.66, "r²SCAN": 5.66}, "in_HSE06": {"net_spin_moment_mu_B": 0, "atoms": [{"atom": "Ga133", "bonds_angstrom": {"P141": 2.391, "P137": 2.4, "P121": 2.469, "In131": 2.65}, "bond_angles_degrees": [102.2, 102.3, 106.9, 111.8, 111.8, 121.8], "iao_charge": -0.03, "iao_charge_in_the_clean_stack": 0.15}, {"atom": "Ga117", "bonds_angstrom": {"P122": 2.405, "P110": 2.425, "P105": 2.478, "In131": 2.684}, "bond_angles_degrees": [100.7, 102.5, 104.4, 110.0, 112.6, 126.0], "iao_charge": -0.04, "iao_charge_in_the_clean_stack": 0.15}, {"atom": "In115", "bonds_angstrom": {"P123": 2.549, "P107": 2.573, "P109": 2.639, "In131": 2.796}, "bond_angles_degrees": [100.7, 104.6, 106.8, 108.9, 111.2, 123.2], "iao_charge": 0.11, "iao_charge_in_the_clean_stack": 0.3}, {"atom": "In131", "bonds_angstrom": {"Ga133": 2.65, "Ga117": 2.684, "In115": 2.796, "P142": 2.812}, "bond_angles_degrees": [88.0, 92.6, 97.6, 97.8, 100.1, 165.2], "iao_charge": 0.01, "iao_charge_in_the_clean_stack": 0.3}, {"atom": "P124", "bonds_angstrom": {"Ga119": 2.35, "Ga136": 2.365, "In116": 2.499}, "bond_angles_degrees": [103.0, 105.3, 107.4], "iao_charge": -0.28, "iao_charge_in_the_clean_stack": -0.23}, {"atom": "P139", "bonds_angstrom": {"Ga135": 2.371, "Ga151": 2.377, "In147": 2.503}, "bond_angles_degrees": [103.1, 103.9, 105.9], "iao_charge": -0.26, "iao_charge_in_the_clean_stack": -0.23}], "distances_across_the_defect_angstrom": {"Ga133–In131": 2.65, "Ga117–In131": 2.68, "In115–In131": 2.8, "Ga117–In115": 3.81, "Ga133–In115": 3.94, "Ga133–Ga117": 4.01}, "new_bonds_angstrom": {"In115–In131": 2.8, "Ga117–In131": 2.68, "In131–Ga133": 2.65}, "broken_bonds_angstrom": {"P124–In131": 3.31, "In131–P139": 3.09}, "largest_move_of_a_host_atom_angstrom": {"within 5 Å": 1.54, "beyond": 0.28}, "localised_orbitals": [{"eV": 0.83, "spin": "both", "filling": 1.0, "share_on_the_near_atoms": 0.7, "largest_shares": {"Ga117": 0.15, "In131": 0.12, "Ga133": 0.1, "P139": 0.06}}, {"eV": 1.13, "spin": "both", "filling": 1.0, "share_on_the_near_atoms": 0.72, "largest_shares": {"In115": 0.19, "In131": 0.13, "Ga133": 0.07, "P107": 0.05}}], "included_correction_for_periodic_images_eV": 0.25, "near_atoms_angstrom": {"In131": [0.49, -0.58, 0.71], "Ga117": [-1.1, -1.53, -1.23], "In115": [1.61, 1.14, -1.19], "Ga133": [-1.15, 1.3, 1.62], "P121": [-2.48, 2.71, 0.09], "P142": [0.03, -2.59, 2.62], "P105": [-2.54, -0.18, -2.72], "P109": [0.17, 2.76, -2.7], "P139": [2.87, -0.1, 2.64], "P122": [-2.64, -2.92, 0.0], "P137": [-2.71, 0.02, 2.93], "P124": [2.95, -2.7, 0.11], "P110": [0.11, -2.87, -2.85], "P141": [0.0, 2.92, 2.94], "P123": [3.11, 2.82, 0.0], "P107": [3.09, -0.14, -2.85], "Ga101": [-1.23, 1.34, -4.02], "In147": [1.58, 1.39, 4.17], "In116": [1.63, -4.24, -1.35], "Ga135": [4.31, 1.37, 1.47], "Ga119": [4.36, -1.52, -1.35], "Ga151": [4.26, -1.33, 4.12], "Ga136": [4.31, -4.18, 1.36]}}, "change of HSE06's formation energy in a cell of twice the area, eV": 0.16}], "charges_tried_and_not_held": {"r²SCAN": {"+3": "a hole lay in the stack's own filled states, wholly or in part", "+2": "a hole lay in the stack's own filled states, wholly or in part", "−4": "an electron lay in the stack's own empty states, wholly or in part"}}, "agreement_of_the_functionals": {"formation_energies_of_one_sign": "5 of 5"}, "run_times": ["r²SCAN relaxation in our DFT code (192 atoms): 93 s on 16 vCPUs (AMD EPYC).", "search of the defect's forms with the learned potential PET-MAD, 2 runs (191 atoms): 164 to 199 s each on 16 vCPUs (Intel Xeon).", "r²SCAN single point with a search for lower states in our DFT code (192 atoms): 129 s on 32 vCPUs (AMD EPYC).", "r²SCAN rough single points on the proposed forms in our DFT code, 4 runs (191 atoms): 76 to 238 s each on 16 vCPUs (AMD EPYC, AMD EPYC 9755, Intel Xeon 6975P-C).", "r²SCAN relaxation in our DFT code, 52 runs (191 atoms): 12 to 38 s each on one H100.", "relaxations with a learned potential, and not DFT, 10 runs (191 atoms): 4 to 18 s each on one shared H100.", "r²SCAN single point with a search for lower states in our DFT code, 5 runs (191 atoms): 14 to 18 s each on one H100.", "HSE06 relaxation in our DFT code (192 atoms): 200 s on 32 vCPUs (AMD EPYC).", "HSE06 single point with a search for lower states in our DFT code (192 atoms): 57 s on one H200.", "HSE06 relaxation in our DFT code, 13 runs (191 to 384 atoms): 18 to 141 s each on one H100.", "HSE06 single point with a search for lower states in our DFT code, 13 runs (191 atoms): 48 to 81 s each on one H100.", "HISS single point with a search for lower states in our DFT code, 5 runs (191 atoms): 64 to 75 s each on one H100.", "HISS single point with a search for lower states in our DFT code (192 atoms): 77 s on one H200.", "TASK single point with a search for lower states in our DFT code, 5 runs (191 atoms): 14 to 19 s each on one H100.", "TASK single point with a search for lower states in our DFT code (192 atoms): 100 s on 32 vCPUs (AMD EPYC)."]}